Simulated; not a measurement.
{"conductor": "NiAl (CsCl type)", "boundary": "Σ7 (321)[-111] symmetric tilt boundary", "disorientation_deg": 38.2, "guest": "Si in place of Al", "series": ["The resistance that guests add to the Σ7 (321)[-111] symmetric tilt boundary of NiAl (CsCl type)", "The resistance that Si adds to conductors' grain boundaries"], "method": "Landauer transmission at zero bias between two semi-infinite perfect crystals, from plane-wave PAW DFT in our DFT code, in r²SCAN, PBEsol and LAK (the meta-GGA of Lebeda, Aschebrock and Kümmel), all on one structure. The junction's potential comes from a slab of 132 atoms, with about 15 Å or more of each crystal, k-points that span 38 Å or more, a Gaussian smearing of 0.1 eV and no search for lower electronic states. Each crystal's potential comes from a bulk run of its own. The plane waves fade out smoothly around 480 eV in r²SCAN, 360 eV in PBEsol and 570 eV in LAK. The conductance per area, G, is averaged over the electrons' energies at 300 K, with the atoms at rest, and is summed over 527 inequivalent k-points in r²SCAN, which the program refined. With G₁ and G₂ the perfect crystals' ballistic conductances, the specific resistance is 1/G − (1/G₁ + 1/G₂)/2, a formula that takes the arriving electrons' directions to be randomised. 1 fΩ m² is 10⁻¹⁵ Ω m². Those sizes and methods are of the cell with 3.26 guests per nm². The clean boundary has the same cutoffs, in its own repeat.", "structure_found_by": "The clean boundary is flat, ordered and at 0 K. 787 trials on interatomic potentials, ranked by the learned potential PET-MAD, proposed its forms, at the crystal's own composition. r²SCAN relaxed the best in a periodic bicrystal, whose boundaries are about 13 Å apart, and this is the lowest that ended soundly, or the simplest that ties with it. It was then set between two perfect crystals at r²SCAN's lattice, which were held at the offset of that bicrystal's grains, and r²SCAN relaxed the 20 Å between them again, in a slab with about 7 Å or more of each. At 1.09 guests per nm², a learned potential proposed the guest's sites, r²SCAN relaxed 7 of them, and the lowest sound one was taken. Each denser cell starts from that site in a smaller repeat, with no new search, so it needn't be the lowest form at its coverage, and whether it would form wasn't calculated. Every cell was relaxed as a bicrystal with guests at one of its two boundaries, whose grains could part and slide, and then between perfect crystals as the clean one was. The guests are an ordered array, and not a random one. The dilute guest had no moment over 0.1 μB, so no cell has spin.", "tests": "On 15 ordered grain boundaries in 11 conductors, 25 Å of each crystal in the slab changed the resistance by at most 0.5%. Relaxing a region about 10 Å thicker around each of those boundaries changed its resistance by at most 2%. As a second code, SIESTA with TBtrans repeated 200 of our smaller ordered boundaries in PBEsol, on the same structures and by the same formula. Of those, 95 had a guest, and 183 were drawn at random. It gave no result on 2 more. Our DFT code's whole resistance differed from SIESTA's by a median 1.3%, and by at most 20%. In seven null tests, in which the guest was the host's own atom in a shaken supercell, the resistance came within 1.5% of the clean boundary's, and our margin for a real change is twice that. Without the refined run, what the guests add in the main method moved by a median 0.2% of the clean boundary's resistance, and by at most 3%, in 51 cells of 19 cases. A null test at copper's coherent twin was then 3.6% off, so without that run the margin is 7% at a boundary that reflects under a tenth.", "lab_check": "We found no usable measurement of what a known amount of an impurity adds to a boundary's resistance. On elemental metals' clean boundaries this method missed its lab check, as in earlier studies, since real polycrystals resisted up to several times as much.", "the_dilute_site": {"about": "In r²SCAN, PBEsol and RPBE, on r²SCAN's structures, scaled to each method's lattice, at a fixed length and at 0 K. A negative energy favours the boundary over the guest's lowest such site in the bulk. In 20 tests, twice the area moved such an energy by about 0.04 eV on average (3 to 6% of the mean size), and by 0.2 eV at most. The lab check above isn't of these energies.", "sort": "in place of Al", "distance_from_the_boundary's_plane_A": 1.52, "segregation_energy_eV": {"r²SCAN": -0.53, "PBEsol": -0.49, "RPBE": -0.48}}, "by_coverage": [{"guests_per_nm2": 1.09, "guests'_spacing_along_their_rows_and_between_those_A": [9.1, 10.1], "doubts": ["Some of these results are doubtful; see the notes after them."], "results": {"r²SCAN": {"specific_resistance_fOhm_m2": 0.769, "conductance_per_fOhm_m2": 0.5789, "perfect_crystal's_ballistic_conductance_per_fOhm_m2": 1.04, "percent_of_channels_reflected": 44.5, "program's_estimate_of_the_k_sum's_error_in_the_conductance_percent": 0.7}, "PBEsol": {"specific_resistance_fOhm_m2": 0.738, "conductance_per_fOhm_m2": 0.5907, "perfect_crystal's_ballistic_conductance_per_fOhm_m2": 1.05, "percent_of_channels_reflected": 43.6, "program's_estimate_of_the_k_sum's_error_in_the_conductance_percent": 0.6}, "LAK": {"specific_resistance_fOhm_m2": 0.822, "conductance_per_fOhm_m2": 0.5613, "perfect_crystal's_ballistic_conductance_per_fOhm_m2": 1.04, "percent_of_channels_reflected": 46.1, "program's_estimate_of_the_k_sum's_error_in_the_conductance_percent": 0.7}}, "clean_boundary's_specific_resistance_fOhm_m2": {"r²SCAN": 0.739, "PBEsol": 0.709, "LAK": 0.79}, "added_resistance_fOhm_m2": {"r²SCAN": 0.029, "PBEsol": 0.029, "LAK": 0.031}, "added_as_percent_of_the_clean": {"r²SCAN": 4, "PBEsol": 4, "LAK": 4}, "agreement": "All 3 methods with a value have it raise the resistance, by 4%.", "in_r²SCAN": {"guest's_neighbours_within_1.25_times_its_shortest_bonds_A": {"Ni": [2.29, 2.3, 2.3, 2.32, 2.33, 2.43, 2.46], "Al": [2.64, 2.66, 2.74, 2.85, 2.85]}, "widening_over_the_clean_boundary_A": -0.01, "grains'_slide_from_the_start_A": 0.0, "largest_change_in_a_distance_under_3.5_A_from_the_start_A": 0.03, "guest's_Bader_charge_e": -0.06}, "notes_on_the_results": {"doubts": ["In r²SCAN and PBEsol and LAK this cell or the clean one lacks the second, refined self-consistent run, so their difference is less sure."]}}, {"guests_per_nm2": 3.26, "guests'_spacing_along_their_rows_and_between_those_A": [5.0, 6.2], "doubts": ["Some of these results are doubtful; see the notes after them."], "results": {"r²SCAN": {"specific_resistance_fOhm_m2": 0.812, "conductance_per_fOhm_m2": 0.5658, "perfect_crystal's_ballistic_conductance_per_fOhm_m2": 1.05, "percent_of_channels_reflected": 46.0, "program's_estimate_of_the_k_sum's_error_in_the_conductance_percent": 0.6}, "PBEsol": {"specific_resistance_fOhm_m2": 0.781, "conductance_per_fOhm_m2": 0.5768, "perfect_crystal's_ballistic_conductance_per_fOhm_m2": 1.05, "percent_of_channels_reflected": 45.1, "program's_estimate_of_the_k_sum's_error_in_the_conductance_percent": 0.6}, "LAK": {"specific_resistance_fOhm_m2": 0.862, "conductance_per_fOhm_m2": 0.5493, "perfect_crystal's_ballistic_conductance_per_fOhm_m2": 1.04, "percent_of_channels_reflected": 47.4, "program's_estimate_of_the_k_sum's_error_in_the_conductance_percent": 0.6}}, "clean_boundary's_specific_resistance_fOhm_m2": {"r²SCAN": 0.739, "PBEsol": 0.709, "LAK": 0.79}, "added_resistance_fOhm_m2": {"r²SCAN": 0.073, "PBEsol": 0.072, "LAK": 0.072}, "added_as_percent_of_the_clean": {"r²SCAN": 10, "PBEsol": 10, "LAK": 9}, "agreement": "All 3 methods with a value have it raise the resistance, by 9% to 10%.", "in_r²SCAN": {"guest's_neighbours_within_1.25_times_its_shortest_bonds_A": {"Ni": [2.29, 2.3, 2.3, 2.31, 2.33, 2.46, 2.5], "Al": [2.62, 2.66, 2.75, 2.84]}, "widening_over_the_clean_boundary_A": -0.03, "grains'_slide_from_the_start_A": 0.02, "largest_change_in_a_distance_under_3.5_A_from_the_start_A": 0.05, "guest's_Bader_charge_e": -0.07}, "notes_on_the_results": {"doubts": ["In r²SCAN and PBEsol and LAK this cell or the clean one lacks the second, refined self-consistent run, so their difference is less sure."]}}], "the_boundary": {"about": "In r²SCAN, for the clean boundary in the periodic bicrystal. A bond joins unlike atoms within 3.1 Å. An atom is disturbed if its neighbours lie, as a root mean square, over a tenth of the shortest bond from their places in either grain.", "lattice_constants_A": [2.864, 2.864, 2.864], "energy_J_m2": 1.101, "excess_volume_A3_per_A2": 0.23, "repeat's_area_A2": 30.7, "the_boundary's_plane_is": "no mirror or glide plane", "disturbed_atoms_per_nm2": 52.1, "net_bonds_missing_per_nm2": 16.3, "shortest_distances_A": {"bicrystal": {"Al–Al": 2.64, "Al–Ni": 2.34, "Ni–Ni": 2.56}, "bulk": {"Al–Al": 2.86, "Al–Ni": 2.48, "Ni–Ni": 2.86}}}, "structure_at_3.26_guests_per_nm2": {"guest's_place_among_the_atoms_between_counted_from_0": 21, "repeat_in_the_plane_A": [[4.9602, 0.0, 0.0], [1.6534, 6.1864, 0.0]], "lower_crystal": {"fills_the_heights_below_A": 3.183, "vectors_A": [[-4.9602, 0.0, 0.0], [-1.6534, -6.1864, 0.0], [1.6534, 2.2094, 0.7654]], "atoms_A": [["Ni", 4.88, 4.329, 6.627], ["Al", 5.706, 4.771, 8.923]]}, "atoms_between_A": [["Al", 2.395, 1.681, 3.563], ["Ni", 4.877, 1.679, 3.567], ["Al", 4.047, 3.889, 4.33], ["Ni", 1.564, 3.888, 4.346], ["Al", 5.701, 6.101, 5.097], ["Ni", 3.217, 6.104, 5.086], ["Al", 0.738, 2.118, 5.877], ["Ni", 3.217, 2.125, 5.851], ["Ni", 4.88, 4.329, 6.622], ["Al", 2.398, 4.333, 6.633], ["Al", 2.377, 0.362, 7.369], ["Ni", 4.847, 0.34, 7.409], ["Al", 4.038, 2.559, 8.138], ["Ni", 1.56, 2.591, 8.203], ["Ni", 3.299, 4.767, 8.906], ["Al", 5.719, 4.787, 8.954], ["Al", 0.697, 0.714, 9.648], ["Ni", 3.145, 0.803, 9.667], ["Ni", 4.855, 2.977, 10.425], ["Al", 2.387, 3.184, 10.477], ["Al", 4.156, 5.184, 11.404], ["Si", 4.077, 1.232, 11.721], ["Ni", 1.621, 1.288, 11.725], ["Ni", 1.749, 5.356, 11.974], ["Ni", 3.315, 3.193, 12.734], ["Al", 5.747, 3.287, 12.746], ["Ni", 5.015, 1.074, 13.799], ["Al", 2.552, 1.014, 13.846], ["Al", 2.535, 4.93, 14.339], ["Ni", 5.011, 4.902, 14.442], ["Ni", 3.496, 2.767, 15.296], ["Al", 0.971, 2.734, 15.358], ["Ni", 1.709, 0.462, 15.99], ["Al", 4.207, 0.496, 16.021], ["Ni", 1.786, 4.505, 16.755], ["Al", 4.254, 4.506, 16.789], ["Al", 2.591, 2.278, 17.543], ["Ni", 5.057, 2.278, 17.574], ["Ni", 3.399, 0.073, 18.319], ["Al", 0.923, 0.072, 18.319], ["Ni", 3.404, 4.057, 19.086], ["Al", 5.891, 4.058, 19.074], ["Ni", 1.744, 1.852, 19.833], ["Al", 4.227, 1.84, 19.854], ["Al", 4.235, 5.82, 20.611], ["Ni", 1.757, 5.813, 20.622], ["Al", 2.585, 3.604, 21.377], ["Ni", 5.067, 3.605, 21.379], ["Al", 0.935, 1.397, 22.141], ["Ni", 3.418, 1.395, 22.148], ["Al", 5.891, 5.373, 22.91], ["Ni", 3.411, 5.372, 22.902]], "upper_crystal": {"fills_the_heights_above_A": 23.291, "vectors_A": [[4.9602, 0.0, 0.0], [1.6534, 6.1864, 0.0], [-1.6534, -2.2094, 0.7654]], "atoms_A": [["Ni", 1.758, 1.838, 19.847], ["Al", 0.931, 1.397, 22.143]]}}, "run_times": ["r²SCAN relaxation between two leads, in our DFT code (88 atoms): 15 s on one H200.", "r²SCAN relaxation of a bicrystal and its third vector, in our DFT code, 2 runs (204 atoms): 148 to 167 s each on 32 vCPUs (AMD EPYC, AMD EPYC 9755).", "r²SCAN relaxation between two leads, in our DFT code, 2 runs (88 to 264 atoms): 104 to 842 s each on 32 vCPUs (AMD EPYC 9755, Intel Xeon).", "r²SCAN transmission in our DFT code (396 atoms): 381 s on one H100.", "PBEsol transmission in our DFT code (396 atoms): 238 s on one H100.", "LAK transmission in our DFT code (396 atoms): 1,024 s on one H100.", "r²SCAN transmission in our DFT code, 2 runs (132 atoms): 1,010 to 1,611 s each on 32 vCPUs (AMD EPYC, AMD EPYC 9755).", "PBEsol transmission in our DFT code, 2 runs (132 atoms): 539 to 556 s each on 32 vCPUs (AMD EPYC).", "LAK transmission in our DFT code, 2 runs (132 atoms): 2,950 to 3,815 s each on 32 vCPUs (AMD EPYC 9755).", "r²SCAN relaxation of a bicrystal and its third vector, in our DFT code, 2 runs (68 atoms): 51 to 216 s each on 16 vCPUs (AMD EPYC, Intel Xeon)."]}